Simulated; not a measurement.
{"series": "Gases in amorphous GeS₂", "what_changes": "the gas", "about": "These values are gathered from the members' own records, and the series may have further members that aren't given here. A pair of members is compared in the methods that have both. The methods disagree on it if two put it in opposite orders, each by more than any stated margin, and it's otherwise too close to tell if one is within that margin. Signs are counted likewise. A percentage is null where the mean size is within the margin. Agreement between methods doesn't show that they're right.", "quantities": [{"quantity": "the energy of solution at the lowest site, above the free gas, in eV", "methods_and_checks": ["Plane-wave PAW DFT in VASP 6.6.1, at Γ, as medians over up to five periodic amorphous cells of about 100 to 150 atoms, each with one whole, neutral molecule or atom of the gas. The cells were quenched by a learned potential, or built by bond switching with an assumed chemistry, and then relaxed by DFT. A learned potential proposed the sites and paths, with N₂ standing in for O₂ and NO, and r²SCAN+rVV10 converged those that decide. The other methods are single points at its structures, and r²SCAN alone lacks long-range dispersion. There is no zero-point or thermal term. Only the whole gas is followed. One that reacts with a film may be held more tightly, or pass through in another form, which these values leave out. r²SCAN+rVV10's medians, with zero-point energy, were compared with measurements by marks that were set beforehand. For He, Ne, H₂, O₂, Ar and N₂ in plain, melt-quenched amorphous SiO₂ they're 0.07 eV from silica glass's heats of solution on average, and five bind too strongly. That passes the mark of 0.1 eV, but is 64% of their mean size, so it shows little more than that they're small. SiO₂ of ordinary density that was built by bond switching does the same. No other member was checked."], "members": [{"member": "He", "note": "In 5 of 5 cells, r²SCAN+rVV10 gives -0.02, -0.02, 0.00, -0.03 and -0.03.", "r²SCAN+rVV10": -0.02, "rev-vdW-DF2": -0.04, "PBE0-D3(BJ)": -0.04, "r²SCAN": 0.01}, {"member": "Ne", "note": "In 5 of 5 cells, r²SCAN+rVV10 gives -0.13, -0.13, -0.10, -0.12 and -0.12. Doubts: a relaxation failed.", "r²SCAN+rVV10": -0.12, "r²SCAN": -0.04}, {"member": "Ar", "note": "In 5 of 5 cells, r²SCAN+rVV10 gives -0.18, -0.19, -0.09, -0.25 and -0.24.", "r²SCAN+rVV10": -0.19, "rev-vdW-DF2": -0.17, "r²SCAN": 0.0}, {"member": "Kr", "note": "In 5 of 5 cells, r²SCAN+rVV10 gives -0.18, -0.20, -0.07, -0.31 and -0.33.", "r²SCAN+rVV10": -0.2, "PBE0-D3(BJ)": -0.24, "r²SCAN": 0.05}, {"member": "Xe", "note": "In 5 of 5 cells, r²SCAN+rVV10 gives -0.13, -0.17, -0.01, -0.38 and -0.43.", "r²SCAN+rVV10": -0.17, "rev-vdW-DF2": -0.15, "r²SCAN": 0.19}, {"member": "H₂", "note": "In 5 of 5 cells, r²SCAN+rVV10 gives -0.12, -0.10, -0.10, -0.10 and -0.11.", "r²SCAN+rVV10": -0.1, "rev-vdW-DF2": -0.12, "PBE0-D3(BJ)": -0.14, "r²SCAN": -0.02}, {"member": "HF", "note": "In 5 of 5 cells, r²SCAN+rVV10 gives -0.48, -0.50, -0.49, -0.68 and -0.46.", "rev-vdW-DF2": -0.43}, {"member": "H₂O", "note": "In 5 of 5 cells, r²SCAN+rVV10 gives -0.86, -1.43, -0.63, -0.64 and -0.67."}, {"member": "NH₃", "PBE0-D3(BJ)": -1.31}, {"member": "CH₄", "note": "In 5 of 5 cells, r²SCAN+rVV10 gives -0.22, -0.29, -0.13, -0.33 and -0.33.", "PBE0-D3(BJ)": -0.32, "r²SCAN": -0.04}, {"member": "CO", "note": "In 5 of 5 cells, r²SCAN+rVV10 gives -0.31, -0.27, -0.15, -0.29 and -0.28.", "rev-vdW-DF2": -0.26}, {"member": "N₂", "note": "In 5 of 5 cells, r²SCAN+rVV10 gives -0.19, -0.21, -0.10, -0.25 and -0.29.", "r²SCAN+rVV10": -0.21, "rev-vdW-DF2": -0.19, "PBE0-D3(BJ)": -0.22, "r²SCAN": 0.01}, {"member": "O₂", "note": "In 5 of 5 cells, r²SCAN+rVV10 gives -0.26, -0.26, -0.18, -0.26 and -0.27.", "r²SCAN+rVV10": -0.26, "rev-vdW-DF2": -0.22, "PBE0-D3(BJ)": -0.17, "r²SCAN": -0.05}, {"member": "HCl", "note": "In 5 of 5 cells, r²SCAN+rVV10 gives -0.44, -0.45, -0.36, -0.43 and -0.45. Doubts: the gas sometimes reacted with the film in the learned potential.", "r²SCAN+rVV10": -0.44, "r²SCAN": -0.2}, {"member": "CO₂", "note": "In 5 of 5 cells, r²SCAN+rVV10 gives -0.34, -0.42, -0.30, -0.40 and -0.45. Doubts: a relaxation is unfinished.", "rev-vdW-DF2": -0.32, "PBE0-D3(BJ)": -0.37, "r²SCAN": -0.12}, {"member": "Cl₂", "note": "In 5 of 5 cells, r²SCAN+rVV10 gives -0.52, -0.57, -0.47, -0.71 and -0.76. Doubts: the gas often reacted with the film in the learned potential.", "r²SCAN+rVV10": -0.57, "r²SCAN": -0.14}]}, {"quantity": "the barrier to permeation, which is the highest energy on the lowest endless path minus the free gas's, in eV", "methods_and_checks": ["Plane-wave PAW DFT in VASP 6.6.1, at Γ, as medians over up to five periodic amorphous cells of about 100 to 150 atoms, each with one whole, neutral molecule or atom of the gas. The cells were quenched by a learned potential, or built by bond switching with an assumed chemistry, and then relaxed by DFT. A learned potential proposed the sites and paths, with N₂ standing in for O₂ and NO, and r²SCAN+rVV10 converged those that decide. The other methods are single points at its structures, and r²SCAN alone lacks long-range dispersion. There is no zero-point or thermal term. Only the whole gas is followed. One that reacts with a film may be held more tightly, or pass through in another form, which these values leave out. r²SCAN+rVV10's medians, with zero-point energy, were compared with measurements by marks that were set beforehand. Plain, melt-quenched amorphous SiO₂ passes, against silica glass. For He, Ne, H₂, O₂, Ar and N₂ the barriers to diffusion are off by 0.11 eV (14%) on average, and the permeabilities, at 200 to 1,000 °C, by a factor of 5. With Kr too, the permeabilities' activation energies are off by 0.16 eV (19%). Ar's barriers are too high, and O₂'s and N₂'s too low. SiO₂ of ordinary density that was built by bond switching is too open: its permeabilities are about 30 times too high, and their activation energies just miss their mark of 25%. A looser set of four barriers to diffusion, whose real films may differ from these cells, is off by 44%, and misses its mark of 35%. He's in amorphous ZrSiO₄ is within 1%, and water's is too low by under 10% in SiO₂ and by about a quarter in porous SiCOH, but H₂'s in hydrogenated carbon is six times too high. Against membranes that probably have pores or defects, with no mark, the activation energies of He and H₂ in SiC:H are six to eight times too high, and in the most methylated SiCOH, He's is about 20% too high and CO₂'s a third of the measured one. So a deposited film may pass a gas far more easily than these cells do. No other member was checked."], "members": [{"member": "He", "note": "In 5 of 5 cells, r²SCAN+rVV10 gives 0.27, 0.26, 0.21, 0.33 and 0.14. Doubts: a lower path may have been missed.", "r²SCAN+rVV10": 0.26, "rev-vdW-DF2": 0.25, "PBE0-D3(BJ)": 0.24}, {"member": "Ne", "note": "In 5 of 5 cells, r²SCAN+rVV10 gives 0.31, 0.25, 0.20, 0.08 and 0.13. Doubts: a relaxation failed; a cell's value is only a lower bound.", "r²SCAN+rVV10": 0.2}, {"member": "Ar", "note": "In 5 of 5 cells, r²SCAN+rVV10 gives 0.70, 0.62, 0.56, 0.33 and 0.54. Doubts: a relaxation failed; a cell's highest top wasn't reached; a cell's value is only a lower bound.", "PBE0-D3(BJ)": 0.48}, {"member": "Kr", "note": "Doubts: a relaxation failed; a cell's highest top wasn't reached.", "r²SCAN": 0.95}, {"member": "Xe", "note": "In 5 of 5 cells, r²SCAN+rVV10 gives 1.20, 0.90, 0.82, 0.52 and 0.90. Doubts: a cell's value is only a lower bound.", "rev-vdW-DF2": 0.86, "PBE0-D3(BJ)": 0.68, "r²SCAN": 1.27}, {"member": "H₂", "note": "In 5 of 5 cells, r²SCAN+rVV10 gives 0.30, 0.28, 0.20, 0.14 and 0.12. Doubts: a cell's value may be too low.", "r²SCAN+rVV10": 0.2, "PBE0-D3(BJ)": 0.16}, {"member": "HF", "note": "In 5 of 5 cells, r²SCAN+rVV10 gives -0.08, -0.03, -0.11, -0.28 and -0.13.", "rev-vdW-DF2": -0.02, "PBE0-D3(BJ)": -0.04}, {"member": "H₂O", "note": "In 5 of 5 cells, r²SCAN+rVV10 gives 0.02, 0.09, -0.09, -0.15 and -0.15. Doubts: a lower path may have been missed; a relaxation failed; a cell's highest top wasn't reached; a cell's value may be too low.", "rev-vdW-DF2": -0.01, "PBE0-D3(BJ)": -0.13}, {"member": "NH₃", "note": "In 5 of 5 cells, r²SCAN+rVV10 gives -0.03, 0.39, 0.07, -0.18 and -0.06. Doubts: a cell's value may be too low; a lower path may have been missed; a cell's value is only a lower bound.", "rev-vdW-DF2": 0.0, "r²SCAN": 0.2}, {"member": "CH₄", "note": "In 5 of 5 cells, r²SCAN+rVV10 gives 0.85, 0.77, 0.60, 0.27 and 0.50. Doubts: a relaxation failed; a cell's highest top wasn't reached; a cell's value may be too low."}, {"member": "CO", "note": "In 5 of 5 cells, r²SCAN+rVV10 gives 0.52, 0.47, 0.36, 0.71 and 0.38. Doubts: a cell's highest top wasn't reached; a cell's value may be too low."}, {"member": "N₂", "note": "In 5 of 5 cells, r²SCAN+rVV10 gives 0.65, 0.50, 0.49, 0.30 and 0.47. Doubts: a cell's value may be too low; a relaxation failed."}, {"member": "O₂", "note": "In 5 of 5 cells, r²SCAN+rVV10 gives 0.38, 0.35, 0.29, 0.13 and 0.23. Doubts: a cell's value may be too low.", "PBE0-D3(BJ)": 0.31}, {"member": "HCl", "note": "In 4 of 5 cells, r²SCAN+rVV10 gives 0.58, 0.33, 0.08 and 0.40. Doubts: the gas sometimes reacted with the film in the learned potential; the cells with no path may be the higher ones.", "PBE0-D3(BJ)": 0.21}, {"member": "CO₂", "note": "In 5 of 5 cells, r²SCAN+rVV10 gives 0.41, 0.36, 0.28, -0.09 and 0.27. Doubts: a relaxation is unfinished; a cell's value is only a lower bound.", "PBE0-D3(BJ)": 0.25}, {"member": "Cl₂", "note": "Doubts: the gas often reacted with the film in the learned potential; in DFT the gas reacts on its path; a cell's highest top wasn't reached; a cell's value may be too low."}]}, {"quantity": "the barrier to diffusion, which is the highest energy on the lowest endless path minus the lowest site's, in eV", "methods_and_checks": ["Plane-wave PAW DFT in VASP 6.6.1, at Γ, as medians over up to five periodic amorphous cells of about 100 to 150 atoms, each with one whole, neutral molecule or atom of the gas. The cells were quenched by a learned potential, or built by bond switching with an assumed chemistry, and then relaxed by DFT. A learned potential proposed the sites and paths, with N₂ standing in for O₂ and NO, and r²SCAN+rVV10 converged those that decide. The other methods are single points at its structures, and r²SCAN alone lacks long-range dispersion. There is no zero-point or thermal term. Only the whole gas is followed. One that reacts with a film may be held more tightly, or pass through in another form, which these values leave out. r²SCAN+rVV10's medians, with zero-point energy, were compared with measurements by marks that were set beforehand. Plain, melt-quenched amorphous SiO₂ passes, against silica glass. For He, Ne, H₂, O₂, Ar and N₂ the barriers to diffusion are off by 0.11 eV (14%) on average, and the permeabilities, at 200 to 1,000 °C, by a factor of 5. With Kr too, the permeabilities' activation energies are off by 0.16 eV (19%). Ar's barriers are too high, and O₂'s and N₂'s too low. SiO₂ of ordinary density that was built by bond switching is too open: its permeabilities are about 30 times too high, and their activation energies just miss their mark of 25%. A looser set of four barriers to diffusion, whose real films may differ from these cells, is off by 44%, and misses its mark of 35%. He's in amorphous ZrSiO₄ is within 1%, and water's is too low by under 10% in SiO₂ and by about a quarter in porous SiCOH, but H₂'s in hydrogenated carbon is six times too high. Against membranes that probably have pores or defects, with no mark, the activation energies of He and H₂ in SiC:H are six to eight times too high, and in the most methylated SiCOH, He's is about 20% too high and CO₂'s a third of the measured one. So a deposited film may pass a gas far more easily than these cells do. No other member was checked."], "members": [{"member": "He", "note": "In 5 of 5 cells, r²SCAN+rVV10 gives 0.29, 0.29, 0.21, 0.36 and 0.17. Doubts: a lower path may have been missed."}, {"member": "Ne", "note": "In 5 of 5 cells, r²SCAN+rVV10 gives 0.44, 0.38, 0.30, 0.21 and 0.26. Doubts: a relaxation failed; a cell's value is only a lower bound.", "r²SCAN": 0.31}, {"member": "Ar", "note": "In 5 of 5 cells, r²SCAN+rVV10 gives 0.88, 0.81, 0.65, 0.58 and 0.78. Doubts: a relaxation failed; a cell's highest top wasn't reached; a cell's value is only a lower bound.", "rev-vdW-DF2": 0.76}, {"member": "Kr", "note": "Doubts: a relaxation failed; a cell's highest top wasn't reached.", "rev-vdW-DF2": 0.93, "PBE0-D3(BJ)": 0.87}, {"member": "Xe", "note": "Doubts: a cell's value is only a lower bound."}, {"member": "H₂", "note": "In 5 of 5 cells, r²SCAN+rVV10 gives 0.42, 0.38, 0.30, 0.24 and 0.23. Doubts: a cell's value may be too low.", "PBE0-D3(BJ)": 0.31}, {"member": "HF", "note": "In 5 of 5 cells, r²SCAN+rVV10 gives 0.40, 0.46, 0.38, 0.39 and 0.33."}, {"member": "H₂O", "note": "In 5 of 5 cells, r²SCAN+rVV10 gives 0.88, 1.53, 0.54, 0.49 and 0.51. Doubts: a lower path may have been missed; a relaxation failed; a cell's highest top wasn't reached; a cell's value may be too low."}, {"member": "NH₃", "note": "Doubts: a cell's value may be too low; a lower path may have been missed; a cell's value is only a lower bound.", "PBE0-D3(BJ)": 1.17, "r²SCAN": 1.1}, {"member": "CH₄", "note": "Doubts: a relaxation failed; a cell's highest top wasn't reached; a cell's value may be too low.", "rev-vdW-DF2": 0.87}, {"member": "CO", "note": "In 5 of 5 cells, r²SCAN+rVV10 gives 0.83, 0.73, 0.51, 1.00 and 0.66. Doubts: a cell's highest top wasn't reached; a cell's value may be too low."}, {"member": "N₂", "note": "In 5 of 5 cells, r²SCAN+rVV10 gives 0.83, 0.71, 0.59, 0.55 and 0.75. Doubts: a cell's value may be too low; a relaxation failed.", "PBE0-D3(BJ)": 0.68}, {"member": "O₂", "note": "In 5 of 5 cells, r²SCAN+rVV10 gives 0.64, 0.61, 0.47, 0.38 and 0.51. Doubts: a cell's value may be too low.", "PBE0-D3(BJ)": 0.53}, {"member": "HCl", "note": "Doubts: the gas sometimes reacted with the film in the learned potential; the cells with no path may be the higher ones."}, {"member": "CO₂", "note": "In 5 of 5 cells, r²SCAN+rVV10 gives 0.75, 0.79, 0.58, 0.31 and 0.72. Doubts: a relaxation is unfinished; a cell's value is only a lower bound.", "r²SCAN": 0.76}, {"member": "Cl₂", "note": "In 5 of 5 cells, r²SCAN+rVV10 gives 1.33, 1.58, 0.92, 0.94 and 1.35. Doubts: the gas often reacted with the film in the learned potential; in DFT the gas reacts on its path; a cell's highest top wasn't reached; a cell's value may be too low.", "r²SCAN+rVV10": 1.33, "rev-vdW-DF2": 1.31, "PBE0-D3(BJ)": 1.13, "r²SCAN": 1.29}]}]}